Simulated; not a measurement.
{"formula": "Ca2RhSi2", "space_group": "C2/m", "property": "orbital make-up of the electronic states", "method": {"name": "r²SCAN, with Löwdin's projections of the states", "program": "our DFT code", "known_error": "In our tests on 61 crystals, our DFT code and VASP agreed within 0.05 eV on a centre and 1 point on a share nine times in ten, but another choice of orbitals often changes a share by 10 to 60% of itself, and typically moves a centre by 0.1 eV, or by 0.3 for an early metal's d and 0.7 for a metal's p."}, "notes": ["Our DFT code projects the states on free atoms' orbitals, made orthogonal by Löwdin's method, and our own script averages over energy, so counts and shares are approximate.", "A shell's centre is the mean energy of the middle 80% of its filled states, over all its element's atoms, and its marks are the means around their 10% and 90% points. Its count includes its share of the bonds, so a formally empty shell has one too.", "Energies are from the Fermi level, and states are counted down to −12 eV, or −17 for Si 3p. A shell may have gaps between its marks, so its centre is a mean and needn't be a level. Weight in a distant band can pull a mark far out, and the centre too.", "Densities of states are of both spins, and are converged to about 5%, except beside narrow peaks and in dips. Those at the Fermi level are averaged over about 0.1 eV, so beside a steep edge they take in its tail.", "The rest of the states lies in shells that aren't named, such as most elements' outer s, or in no orbital, as between the atoms. Most metals' empty p shells aren't projected on, so their neighbours' counts and shares take in part of that weight.", "The empty d shell of Ca is projected on for the shares, and not for the counts.", "The d shell of Ca is wide enough to take in part of the neighbours' states, so its weight at the Fermi level can be too high."], "values": {"filled_shells": {"Rh 4d": {"electrons_per_atom": 8.5, "centre_eV": -2.9, "lower_mark_eV": -4.7, "upper_mark_eV": -1.2}, "Si 3p": {"electrons_per_atom": 3.4, "centre_eV": -2.53, "lower_mark_eV": -5.0, "upper_mark_eV": -0.5}}, "states_at_the_fermi_level_per_eV_per_atom": 0.38, "mean_states_per_eV_per_atom_in_ranges_from_the_fermi_level": {"−1.5 to 0 eV": 0.56, "−0.3 to 0 eV": 0.51, "0 to 0.3 eV": 0.3, "0 to 1.5 eV": 0.44}, "shares_at_the_fermi_level_percent": {"Si 3p": 38, "Ca 3d": 29, "Rh 4d": 21, "the rest": 11}, "states_at_the_fermi_level_per_eV_per_atom_of_its_element": {"Ca 3d": 0.28, "Rh 4d": 0.4, "Si 3p": 0.36}}, "structure": {"cell": {"a": 10.837, "b": 4.269, "c": 10.256, "beta": 119.94}, "sites": [["Ca", "4i", 0.0072, 0, 0.1783], ["Ca", "4i", 0.187, 0, 0.6069], ["Rh", "4i", 0.273, 0, 0.1215], ["Si", "4i", 0.3464, 0, 0.9389], ["Si", "4i", 0.5001, 0, 0.6202]], "relaxed_in": "r²SCAN", "starting_structure": "a calculated one from the Open Quantum Materials Database"}, "ground_state": {"method": "r²SCAN", "program": "our DFT code", "energy_above_hull_meV_per_atom": 49, "magnetic_order": "none"}, "notes_on_the_results": {"notes": ["Within 1.5 eV of the Fermi level the density of states, per eV and atom and averaged over about 0.1 eV, is highest (0.89) at +1.45 eV. Within 1.5 eV of the Fermi level it is lowest (0.28) at +0.15 eV."]}, "run_times": {"this_property": ["Our DFT code, r²SCAN single point with density of states, 2 runs (10 atoms, 9×9×9 k-mesh, 17×17×17 k-mesh for the density of states): 66 to 71 s each on 16 vCPUs (AMD EPYC).", "Of these, the runs added for the analysis of the shells (methods run: r²SCAN) used 18 vCPU-minutes.", "Of these, the runs added for the analysis of the Fermi level (methods run: r²SCAN) used 19 vCPU-minutes.", "A calculation may also rest on runs that weren't added for it."]}}